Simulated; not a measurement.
{"formula": "Mn2Br3F", "space_group": "C2/m", "property": "effective masses", "method": {"name": "r²SCAN+U+rVV10 without spin–orbit coupling or phonons, as the bare bands' conductivity masses, averaged over each edge's carriers at 300 K", "program": "The DFT code and BoltzTraP2 26.3.1", "known_error": "We have no test on magnets, whose masses depend strongly on the functional and the U."}, "notes": ["The layers lie in the bc plane.", "A carrier's mass is the harmonic mean over directions.", "The distance to the next band is the least at one k-point, among the states within 0.1 eV of the edge.", "The moments are held in their order, which a real crystal may have lost at 300 K. Another order, even of nearly the same energy, can halve or double a heavy mass.", "Values are capped at 50 mₑ. A heavier mass is only rough, and the interpolation's noise can make it far too light.", "These masses can depend strongly on the U, and with the same U two codes differed by a quarter in one of our tests. Real carriers in such a crystal may hop as small polarons, which are left out.", "Coordinates of k are in the reciprocal axes of the conventional cell.", "The remaining notes are on the crystal's structure and ground state.", "In our tests on five chlorides and bromides, the gap in r²SCAN with a U was up to 1.5 eV too narrow. We have tested no fluoride, whose gap may be several eV too narrow.", "r²SCAN+U+rVV10 can choose the wrong magnetic order, or give one to a crystal that really has none."], "values": {"electron_mass_mₑ": 2.2, "electron_masses_by_direction_mₑ": {"along b": 0.74, "at 15° from [101]": "over 50", "at 7° from [10−1]": "over 50"}, "electron_mass_within_layers_mₑ": 1.5, "electron_density_of_states_mass_mₑ": 5.5, "effective_density_of_conduction_states_at_300_K_per_cm3": 3.2e+20, "conduction_bottom_at": "Γ", "distance_to_the_next_conduction_band_of_its_spin_eV": 0.26, "hole_mass_mₑ": 1.4, "hole_masses_by_direction_mₑ": {"along b": 0.48, "at 12° from the normal to the ab plane": "over 50", "at 12° from a": "over 50"}, "hole_mass_within_layers_mₑ": 0.95, "hole_density_of_states_mass_mₑ": 5.0, "effective_density_of_valence_states_at_300_K_per_cm3": 2.8e+20, "valence_top_at": "zone-boundary point k = (1, 0, −0.5)", "distance_to_the_next_valence_band_of_its_spin_eV": 0.21}, "structure": {"cell": {"a": 16.875, "b": 3.739, "c": 12.068, "beta": 124.49}, "sites": [["Mn", "4i", 0.2177, 0, 0.0996], ["Mn", "4i", 0.2781, 0, 0.6516], ["Br", "4i", 0.0996, 0, 0.1809], ["Br", "4i", 0.3519, 0, 0.5035], ["Br", "4i", 0.373, 0, 0.099], ["F", "4i", 0.235, 0, 0.7849]], "relaxed_in": "r²SCAN+U+rVV10 (U = 1.7 eV on Mn)", "starting_structure": "a calculated one from the Alexandria database"}, "ground_state": {"method": "r²SCAN+U+rVV10", "program": "dft", "energy_above_hull_meV_per_atom": 47, "magnetic_order": "antiferromagnetic"}, "notes_on_the_results": {"notes": ["Electrons, whose edge lies at Γ: 0.74 mₑ along b, 200 at 15° from [101] and 510 at 7° from [10−1], with a harmonic mean of 2.22. Within the layers the mass runs from 0.74 mₑ along b to 400 along c, with a harmonic mean of 1.49, or 1.47 with the heavier counted as 50. Their density-of-states mass, with all bands and valleys, is 5.48 mₑ. At the edge's own wavevector, the next band of its spin lies 0.26 eV higher. Among the states within 0.1 eV of the edge, that vertical distance is no smaller.", "The valence band comes within 0.02 eV of its top at Γ too.", "Holes, whose edge lies at the zone-boundary point k = (1, 0, −0.5): 0.48 mₑ along b, 150 at 12° from the normal to the ab plane and 500 at 12° from a, with a harmonic mean of 1.43. Within the layers the mass runs from 0.48 mₑ along b to 240 along c, with a harmonic mean of 0.95. Their band comes within 0.02 eV of that edge at Γ, where the gap counts as direct. Their density-of-states mass, with all bands and valleys, is 4.99 mₑ. At the edge's own wavevector, the next band of its spin lies 0.27 eV lower. Among the states within 0.1 eV of the edge, that vertical distance falls to about 0.21 eV."]}, "run_times": {"this_property": ["r²SCAN+U+rVV10 single point with band energies, 5 runs (12 atoms, 120 k-points, spin-polarised): from 27 s (bands at 60 k-points) to 70 s (bands at 320 k-points) on 16 vCPUs, summing to 4.1 min.", "BoltzTraP2, band interpolation and Boltzmann transport (12 atoms, 10 bands, 485 irreducible k-points): 12 s on 4 vCPUs (AMD EPYC).", "Together these used 67 vCPU-minutes."]}}